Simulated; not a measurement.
{"formula": "La3CuGa2", "space_group": "Pnma", "property": "relaxed structure and formation energy", "method": {"name": "r²SCAN", "program": "dft", "known_error": "On alloys and other crystals with few anions or none in our tests, it missed measured formation enthalpies by 0.05 eV per atom and volumes by 1.5% on average. Its competing phases and elements may have used any of our builds. Put on one zero, their energies agreed within 0.13 meV per atom in nine of ten, but about one magnetic run in fifty ended in another state."}, "notes": ["DFT took every step of the relaxation. No distortion of lower symmetry was looked for, except any that an order of spins or orbitals brings, so the crystal may be unstable against one.", "The hull is built from a list of measured and predicted phases of these elements, in the same method. Most of those were relaxed by a learned potential and then loosely by DFT, which in a few left the potential's cell as it was.", "In our tests the cohesive energies of 22 transition metals missed by 0.4 eV per atom on average, and a compound carries its elements' errors in proportion.", "The states at the Fermi level are averaged over about 0.1 eV.", "A label such as La1 counts that element's sites, in the structure's order.", "The formation energy is relative to double hcp La, fcc Cu and α-Ga.", "Our list of phases has no other structure of this formula, so none was compared."], "caution": "Some of these results are doubtful; see the notes after them.", "values": {"formation_energy_eV_per_atom": -0.495, "energy_above_hull_meV_per_atom": 27, "cohesive_energy_eV_per_atom": 4.06, "band_gap_eV": 0.0, "states_at_fermi_level_per_eV_per_atom": 0.58, "unenhanced_sommerfeld_coefficient_mJ_per_K2_per_mol_of_atoms": 1.36, "density_g_per_cm3": 6.33, "volume_Å3_per_atom": 27.11, "magnetic_order": "ferromagnetic", "kind_of_order_is_decided_in_this_method": false, "net_moment_μB_per_formula_unit": 0.18, "dimensions_of_bonding": 3, "is_polar": false, "nearest_neighbours_Å": {"Cu–Ga": 2.67, "La–Cu": 3.06}, "neighbours": {"La1": "1 Cu at 3.06 Å, 5 Ga (2 at 3.19, 2 at 3.23 and 1 at 3.34 Å) and 7 La at 3.98 to 4.14 Å", "La2": "2 Cu at 3.06 Å, 5 Ga (4 at 3.17 to 3.27 and 1 at 3.82 Å) and 3 La (1 at 3.53 and 2 at 3.88 Å)", "La3": "3 Cu (2 at 3.12 and 1 at 3.13 Å), 5 Ga (1 at 3.15 and 4 at 3.23 Å) and 6 La at 3.53 to 4.04 Å", "Cu": "3 Ga at 2.67 Å and 6 La (3 at 3.06, 2 at 3.12 and 1 at 3.13 Å)", "Ga1": "1 Cu at 2.67 Å and 8 La (7 at 3.21 to 3.34 and 1 at 3.82 Å)", "Ga2": "2 Cu at 2.67 Å (115° apart) and 7 La at 3.15 to 3.27 Å"}, "lowest_mixture_of_other_formulas": [{"formula": "LaGa", "space_group": "Cmcm", "share_of_atoms": 0.417, "formation_energy_eV_per_atom": -0.69, "structure_is_from": "the Materials Project"}, {"formula": "La5Ga3", "space_group": "P4/ncc", "share_of_atoms": 0.333, "formation_energy_eV_per_atom": -0.557, "structure_is_from": "the Materials Project"}, {"formula": "LaCu2", "space_group": "P6/mmm", "share_of_atoms": 0.25, "formation_energy_eV_per_atom": -0.195, "structure_is_from": "the Materials Project"}], "energy_above_that_mixture_meV_per_atom": 27}, "structure": {"cell": {"a": 12.201, "b": 4.49, "c": 11.874}, "sites": [["La", "4c", 0.0525, 0.25, 0.1277], ["La", "4c", 0.2212, 0.25, 0.8051], ["La", "4c", 0.3743, 0.25, 0.0577], ["Cu", "4c", 0.1226, 0.25, 0.3749], ["Ga", "4c", 0.3068, 0.25, 0.496], ["Ga", "4c", 0.4805, 0.25, 0.8157]], "relaxed_in": "r²SCAN", "before_relaxation": {"source": "a calculated one from the Alexandria database", "space_group": "Pnma", "cell": {"a": 12.18, "b": 4.526, "c": 11.775}, "sites": [["La", "4c", 0.0489, 0.25, 0.1261], ["La", "4c", 0.223, 0.25, 0.8055], ["La", "4c", 0.3729, 0.25, 0.06], ["Cu", "4c", 0.1207, 0.25, 0.3763], ["Ga", "4c", 0.3063, 0.25, 0.4999], ["Ga", "4c", 0.483, 0.25, 0.8142]]}}, "notes_on_the_results": {"notes": ["Started from a learned potential's guess instead, DFT ends with 24 of the 24 atoms over 0.15 Å from the places that are given, by up to 0.57 Å for La, in a cell that is strained by up to 20%, and with other spins. That is 156 meV higher for all 24 atoms together.", "The relaxed crystal is itself among the listed phases, one from Alexandria.", "The magnetic order is undecided, since a rougher run with opposed spins, which are slight within the atomic spheres, ended near or below parallel spins and wasn't followed up. DFT often gives a metal weak moments that the real one lacks, so this one's may not be real."]}, "run_times": {"relaxation_and_ground_state": ["The learned potential PET-MAD, first guess at the structure, which DFT may not use (24 atoms): 20 s on 4 vCPUs (AMD EPYC).", "r²SCAN single point, 2 runs (24 atoms, spin-polarised): 82 s (16 k-points) and 96 s (20 k-points) on 4 vCPUs (Intel Xeon).", "r²SCAN single point, 14 runs: from 19 s (24 atoms, 72 k-points, light settings) to 12 min (48 atoms, 54 k-points, spin-polarised, light settings) on 16 vCPUs (Intel Xeon), summing to 34 min.", "r²SCAN relaxation, 4 runs (24 atoms): from 45 s (72 k-points, 2 steps) to 2.6 min (72 k-points, spin-polarised, 5 steps) on 16 vCPUs (Intel Xeon), summing to 7.3 min.", "r²SCAN single point with band energies (24 atoms, 144 k-points, bands at 74 k-points, spin-polarised): 3.1 min on 16 vCPUs (Intel Xeon).", "Together these used 12 vCPU-hours."]}}